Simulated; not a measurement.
{"formula": "MnSnO3", "space_group": "R-3", "property": "lattice thermal conductivity", "of": {"temperature_K": 300}, "method": {"name": "the phonons' Boltzmann equation with three-phonon, four-phonon and isotope scattering but none by spins, and wave-like tunnelling between branches, on forces from r²SCAN+U", "program": "The DFT code, phono3py 4.13 and FourPhonon 1.3, with our own scripts for the force constants", "known_error": "In our test of r²SCAN near 300 K on 44 crystals that are bonded in three dimensions, it lay typically 13% above single crystals' measured values and 50% above polycrystals', and one in ten was off by a factor of 2. None of those was a metal or a magnet, or held hydrogen."}, "notes": ["The conductivity is a mean over directions, for the perfect lattice as it is at 0 K, whether or not that survives to this temperature.", "The force constants were fitted to the forces in 142 randomly displaced supercells, with Born charges found by perturbation theory with PBEsol+U, on the crystal as relaxed in that, with a U of 3.9 eV on Mn.", "The forces are those of the antiferromagnetic state that was calculated, at 0 K. Heat that the spins carry is left out, and so is their scattering of phonons. That scattering would lower the lattice's part, above all where the spins are disordered. In our test at 300 K, MnF₂, MnO and MnTe, and NiO and Fe₂O₃ with a U, came out at 0.7 to 1.4 times their measured conductivities, but Cr₂O₃ at 3.4 times.", "The strongest bonds set the cubic forces' share, which says little of a loosely held atom.", "The carriers' medians are weighted by the heat that each mode carries, and that of the free path needn't be the product of the other two. These medians follow whichever modes still carry the heat, so more scattering can raise them.", "Branches are counted from the lowest at each wavevector.", "The phonons' mesh has 1,089 wavevectors, and a listed mode's share of the heat is that of all its equivalent wavevectors together. The modes nearest Γ also stand for the longer waves that the mesh misses, so their shares, and those of the lowest frequencies, depend on the mesh.", "Tunnelling between branches is in the conductivity, and is left out of the shares of the heat and of the medians.", "The grains' walls are taken to scatter every phonon. The values by axis within one grain have the bulk crystal's tunnelling.", "The heat capacity and the diffusivity too are the vibrations' alone.", "Wavevectors q are in the reciprocal axes of the conventional cell.", "The values leave out spin–orbit coupling.", "The remaining notes are on the crystal's structure and ground state.", "In our tests on oxides of divalent Mn or Ni, the gap in r²SCAN with a U was mostly too narrow, by up to 1.8 eV.", "r²SCAN+U can choose the wrong magnetic order, or give one to a crystal that really has none."], "values": {"conductivity_W_per_m_K": 8.5, "conductivity_by_axis_W_per_m_K": {"a": 9.3, "b": 9.3, "c": 6.9}, "isotopically_pure_conductivity_W_per_m_K": 8.6, "conductivity_in_100_nm_grains_W_per_m_K": 5.0, "conductivity_by_axis_within_one_100_nm_grain_W_per_m_K": {"a": 5.5, "b": 5.5, "c": 4.0}, "frequency_below_which_heat_is_carried_in_100_nm_grains_cm-1": {"50%": 83, "90%": 212}, "percent_of_heat_by_the_lowest_three_branches_in_100_nm_grains": 74, "lattice_thermal_diffusivity_mm2_per_s": 3.2, "isochoric_heat_capacity_MJ_per_m3_K": 2.69, "heat_carriers": {"median_free_path_nm": 58, "median_speed_km_per_s": 3.1, "median_lifetime_ps": 16, "percent_of_heat_capacity_that_carries_half_the_heat": 0.63}, "frequency_below_which_heat_is_carried_cm-1": {"50%": 62, "90%": 167}, "percent_of_heat_by_frequency_cm-1": {"0 to 25": 8, "25 to 50": 31, "50 to 75": 18, "75 to 100": 22, "100 to 125": 5, "125 to 150": 3, "150 to 175": 3, "175 to 200": 2, "200 to 225": 2, "over 225": 4}, "percent_of_heat_by_branch": {"1": 17, "2": 41, "3": 27, "4": 1, "5": 2, "6": 2, "7 to 30": 10}, "modes_that_carry_the_most_heat": [{"branch": 3, "at": "q = (1/11, 0, 0)", "equivalent_wavevectors": 6, "frequency_cm-1": 44, "speed_km_per_s": 6.7, "lifetime_ps": 51, "percent_of_heat": 8.6}, {"branch": 2, "at": "q = (1/11, 0, 0)", "equivalent_wavevectors": 6, "frequency_cm-1": 22, "speed_km_per_s": 3.4, "lifetime_ps": 140, "percent_of_heat": 6.1}, {"branch": 2, "at": "q = (1/11, 0, 1/3)", "equivalent_wavevectors": 6, "frequency_cm-1": 34, "speed_km_per_s": 3.3, "lifetime_ps": 110, "percent_of_heat": 4.7}, {"branch": 3, "at": "q = (0, 0, 1/3)", "equivalent_wavevectors": 2, "frequency_cm-1": 43, "speed_km_per_s": 5.5, "lifetime_ps": 57, "percent_of_heat": 3.0}, {"branch": 2, "at": "q = (0, 1/11, 1/3)", "equivalent_wavevectors": 6, "frequency_cm-1": 33, "speed_km_per_s": 3.3, "lifetime_ps": 62, "percent_of_heat": 2.6}, {"branch": 1, "at": "q = (0, 1/11, 1/3)", "equivalent_wavevectors": 6, "frequency_cm-1": 33, "speed_km_per_s": 3.3, "lifetime_ps": 59, "percent_of_heat": 2.5}, {"branch": 3, "at": "q = (1/11, 1/11, 0)", "equivalent_wavevectors": 6, "frequency_cm-1": 76, "speed_km_per_s": 6.4, "lifetime_ps": 18, "percent_of_heat": 2.2}, {"branch": 2, "at": "q = (1/11, 1/11, 0)", "equivalent_wavevectors": 6, "frequency_cm-1": 39, "speed_km_per_s": 3.3, "lifetime_ps": 59, "percent_of_heat": 2.0}], "heat_capacity_weighted_anharmonic_linewidth_percent_of_frequency": 1.9, "cubic_forces_at_classical_thermal_displacements_percent_of_harmonic": 15, "four_phonon_percent_of_heat_carrying_phonons_scattering": 8, "tunnelling_percent_of_conductivity": 4}, "structure": {"cell": {"a": 5.371, "c": 14.531}, "sites": [["Mn", "6c", 0, 0, 0.1376], ["Sn", "6c", 0, 0, 0.3486], ["O", "18f", 0.0172, 0.3089, 0.254]], "relaxed_in": "r²SCAN+U (U = 1.7 eV on Mn)", "starting_structure": "a measured one from the Crystallography Open Database"}, "ground_state": {"method": "r²SCAN+U", "program": "dft", "energy_above_hull_meV_per_atom": 1, "magnetic_order": "antiferromagnetic"}, "notes_on_the_results": {"notes": ["The conductivity would be 8% higher without four-phonon scattering, and unchanged in the relaxation-time approximation.", "Our own correction for the longest sound waves, which phono3py's mesh samples poorly, gives 13% of the conductivity.", "Tunnelling isn't calculated again for the mean values without four-phonon scattering, with one isotope of each element and in grains, but is held at 0.31 W/(m K).", "By the fitted force constants, the lowest optical mode at Γ is 139 cm⁻¹, moving the atoms mostly along c, with 58% of its kinetic energy on Sn and 39% on Mn; and the lowest mode of the waves that double the cell, at q = (0, 0, 3/2), is 70 cm⁻¹, moving the atoms mostly perpendicular to c, with 69% of its kinetic energy on Sn, 20% on O and 11% on Mn.", "A separate calculation of its harmonic spectrum, by frozen waves, found no imaginary mode at its own wavevectors."]}, "run_times": {"this_property": ["Drawing of randomly displaced supercells: 3 s on 4 vCPUs (Intel Xeon).", "r²SCAN+U single point, 146 runs (spin-polarised): from 10 s (30 atoms, 18 k-points) to 45 s (40 atoms, 18 k-points) on 16 vCPUs (AMD EPYC), summing to 47 min.", "PBEsol+U single point, 2 runs (10 atoms, spin-polarised): 8 s (98 k-points) and 19 s (7×7×7 k-mesh) on 4 vCPUs (AMD EPYC).", "PBEsol+U relaxation (10 atoms, 98 k-points, spin-polarised, 5 steps): 12 s on 4 vCPUs (AMD EPYC).", "PBEsol+U single point with band energies (10 atoms, 7×7×7 k-mesh, bands at 89 k-points, spin-polarised): 13 s on 16 vCPUs (AMD EPYC).", "PBEsol+U single point with band energies, 2 runs (10 atoms, 7×7×7 k-mesh, spin-polarised): 22 s (bands at 19 k-points) and 23 s (bands at 28 k-points) on 4 vCPUs (AMD EPYC).", "PBEsol+U DFPT permittivity and Born charges with their ground state (10 atoms, 6×6×6 k-mesh, 6×6×6 k-mesh for the field's response in a reduced basis, 800-point k-mesh for the sum of the electric susceptibility, spin-polarised): 2.9 min on 16 vCPUs (AMD EPYC).", "phono3py and FourPhonon, phonon Boltzmann transport with three-phonon scattering and randomly sampled four-phonon processes, after a fit of force constants to given forces (10 atoms, 1,089 three-phonon q-points): 3.8 min on 16 vCPUs (Intel Xeon).", "Together these used 15 vCPU-hours."]}}